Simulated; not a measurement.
{"series": "Guests making the same hops into vacancies of amorphous TaC, in which only the guest changes", "guest": "Na", "host": "amorphous TaC", "what": "One Na atom on a site of Ta, hopping into a vacancy of that site's element beside it. A real glass needn't diffuse by vacancies, which can close up, above all when it's warm.", "method": "Plane-wave PAW DFT in our DFT code, in neutral cells at the host's own lattice, with a Gaussian smearing of 0.1 eV and no vibrational terms. r²SCAN relaxed the atoms to about 0.025 eV/Å, and ran climbing-image elastic bands to 0.06, at the one k-point (¼, ¼, ¼) and without the program's default test that a top has only one unstable direction. Its energies are single points with a search for lower electronic states, on a shifted 2×2×2 mesh, with a smooth cutoff centred on 510 eV, and are extrapolated to no smearing. PBEsol and RPBE have the same structures, scaled to the host's volume in that functional, with no relaxation or search of their own, so a very low barrier can come out negative. They start from r²SCAN's state, or for a foreign guest from V to Ni afresh, with a moment on it.", "search": "The learned potential PET-MAD-S 1.6 tried 24 random vacancies, each with up to three of its nearest like atoms. 20 stayed open at both ends of a hop with a barrier, and each took its easiest such hop. r²SCAN ran 12 of them for the host's own atom, and these are among those that it confirmed. So they aren't a fair sample of all its sites, and probably favour that atom over a guest. A guest starts from that atom's band. The potential also relaxed three bowed paths for it, and r²SCAN ran the lowest that went another way, if that was about as low. Other neighbours' hops, and the vacancy's way back round the guest, weren't tried.", "definitions": "The substitution energy is that of exchanging a host atom for the guest, with both elements as reservoirs. It and the binding count from any lower state to which the host relaxed once its atom was put back (host_settled_by_eV). A vacancy's formation energy is against its own element too. The binding is positive where the guest makes the vacancy cheaper to form. The barrier is the path's top over its start. The activation over the host's own atom is the guest's barrier, less that atom's on the same hop and less the binding. An element's reference is its crystal, relaxed in each functional: body-centred cubic Na; body-centred cubic Ta. A rate is (kT/h) exp(−barrier/kT), with that prefactor assumed, for a guest that is already at the start. It ignores the hop back, and so is no rate of diffusion. Neighbours lie within 0.45 Å of the sum of the two covalent radii. Charges and volumes are Bader's, and are null where the program warned of unstable basins at or beside the guest, and for Be, whose charges proved erratic. Moments are Hirshfeld's, and in a host that is otherwise no magnet a small one on the cell alone may be an artefact. atoms_near lists those within 3.6 Å of the guest, by their x, y and z from it in Å. band is at the one k-point, and gives each image's distance of the guest from its start in Å, and its energy in eV. Of the other bands, an unfinished one was usually stopped as too high, so its top is no saddle, and one to no well ends under 0.05 eV below its top. band's_warnings are the program's own codes. estimated_change_at_a_relaxed_volume_eV comes from the pressures and the bulk modulus, and isn't included in any value.", "lab_check": "This sort of host hasn't been checked. In metallic glasses, changes between guests in the main method's mean activation over the host's own atom missed those in measured activation energies of diffusion by 105% of their size.", "known_errors": "Sites differ, and one guest's barriers in one host scatter by a median 60% of their mean. A missed path leaves a barrier too high. Twice as many bowed paths from another seed moved 48 barriers by a mean of 0.000 eV (0.0% of their mean size). Going from the one k-point to the mesh moved 1309 barriers of voids and vacancies by a mean of 0.05 eV (5% of their mean size), and a 3×3×3 mesh then moved 16 voids' barriers by a mean of 0.02 eV (1% of their mean size). VASP's r²SCAN, on the same structures, differed from 23 barriers by a mean of 0.005 eV (0.5% of their mean size). The test of a top's order left 13 voids' barriers unchanged, 12 of them in metallic glasses. Three more, in trial cells of nitrides, gave no comparison, as the repeat found a lower start. No larger cell was tried.", "the_host": {"cells": "3 periodic cells with no surface, chosen from four or five for a low energy and no strong Bragg peak, though so small a cell can be partly ordered or demixed. Learned potentials quenched them from the melt (NEP89, under 1 GPa, at about 800 K/ps; PET-MAD-S 1.6 at about 400 K/ps). The learned PET-MAD-S 1.6 annealed each briefly and kept whichever of 440 or more local disturbances, swaps of unlike atoms among them, lowered it, and r²SCAN relaxed it to about zero stress. Such a glass can still settle further, and a deposited film can be more porous, less pure or crystalline.", "atoms_in_a_cell": {"C": 56, "Ta": 56}, "in_r²SCAN_without_spin": {"density_g_cm3": 13.17, "one_cell's_rough_bulk_modulus_GPa": 240, "states_at_the_Fermi_level_per_eV_and_atom": 0.29, "mean_Bader_charges_e": {"C": -1.66, "Ta": 1.66}}}, "over_the_hops": {"on_Ta_sites": {"substitution_energy_eV": {"count": 4, "mean": {"r²SCAN": 2.47, "PBEsol": 2.95, "RPBE": 2.61}, "r²SCAN's_range": [2.21, 2.99], "r²SCAN's_standard_error": 0.18, "methods'_agreement_beyond_0.05_eV": {"on_each_member's_sign": {"agree": 4, "disagree": 0}, "on_each_pair's_order": {"agree": 5, "disagree": 0, "too_close_to_tell": 1}}}, "binding_to_the_vacancy_eV": {"count": 3, "mean": {"r²SCAN": 0.26, "PBEsol": 0.35, "RPBE": 0.33}, "r²SCAN's_range": [-0.43, 0.7], "r²SCAN's_standard_error": 0.35, "methods'_agreement_beyond_0.05_eV": {"on_each_member's_sign": {"agree": 3, "disagree": 0}, "on_each_pair's_order": {"agree": 3, "disagree": 0}}}, "barrier_eV": {"count": 2, "mean": {"r²SCAN": 0.6, "PBEsol": 0.54, "RPBE": 0.54}, "r²SCAN's_range": [0.32, 0.88], "r²SCAN's_standard_error": 0.28, "methods'_agreement_beyond_0.05_eV": {"on_each_member's_sign": {"agree": 2, "disagree": 0}, "on_each_pair's_order": {"agree": 1, "disagree": 0}}}, "activation_over_the_host's_own_atom_eV": {"count": 2, "mean": {"PBEsol": -1.29, "RPBE": -1.15}, "r²SCAN's_range": [-1.96, -0.17], "r²SCAN's_standard_error": 0.9, "methods'_agreement_beyond_0.05_eV": {"on_each_member's_sign": {"agree": 2, "disagree": 0}, "on_each_pair's_order": {"agree": 1, "disagree": 0}}}}}, "hops": [{"hop": 1, "cell": 1, "between_sites_of": "Ta", "no_barrier": "From both sites the guest relaxed to within 1 Å of one place, so it makes no hop between them.", "substitution_energy_eV": {"r²SCAN": 2.4, "PBEsol": 2.87, "RPBE": 2.53}, "binding_to_the_vacancy_eV": {"r²SCAN": 0.7, "PBEsol": 0.8, "RPBE": 0.75}, "barrier_of_the_host's_own_atom_eV": {"r²SCAN": 0.95, "PBEsol": 1.05, "RPBE": 0.99}, "in_r²SCAN": {"with_no_vacancy": {"distance_from_the_site_Å": 0.3, "neighbours": {"C": {"count": 5, "shortest_Å": 2.38, "mean_Å": 2.49}, "Ta": {"count": 10, "shortest_Å": 2.89, "mean_Å": 3.2}}, "charge_e": 0.79, "volume_Å³": 7.1, "moment_μB": 0.0}, "at_the_start": {"neighbours": {"C": {"count": 3, "shortest_Å": 2.22, "mean_Å": 2.41}, "Ta": {"count": 11, "shortest_Å": 3.1, "mean_Å": 3.45}}, "charge_e": 0.82, "volume_Å³": 8.2, "moment_μB": 0.0}}}, {"hop": 2, "cell": 2, "between_sites_of": "Ta", "doubts": ["Some of these results are doubtful; see the notes after them."], "barrier_eV": {"r²SCAN": 0.88, "PBEsol": 0.85, "RPBE": 0.79}, "end_over_start_eV": {"r²SCAN": 0.87, "PBEsol": 1.02, "RPBE": 0.79}, "substitution_energy_eV": {"r²SCAN": 2.28, "PBEsol": 2.79, "RPBE": 2.48}, "binding_to_the_vacancy_eV": {"r²SCAN": -0.43, "PBEsol": -0.4, "RPBE": -0.34}, "activation_over_the_host's_own_atom_eV": {"r²SCAN": -0.17, "PBEsol": -0.23, "RPBE": -0.3}, "barrier_of_the_host's_own_atom_eV": {"r²SCAN": 1.48, "PBEsol": 1.48, "RPBE": 1.42}, "vacancy's_formation_energy_with_no_guest_eV": {"r²SCAN": 2.58, "PBEsol": 2.63, "RPBE": 2.32}, "log10_of_the_hop's_rate_per_s": {"100 °C": {"r²SCAN": 1.0, "PBEsol": 1.4, "RPBE": 2.3, "spread": 1.3}, "400 °C": {"r²SCAN": 6.6, "PBEsol": 6.8, "RPBE": 7.3, "spread": 0.7}}, "in_r²SCAN": {"with_no_vacancy": {"distance_from_the_site_Å": 0.3, "neighbours": {"C": {"count": 5, "shortest_Å": 2.29, "mean_Å": 2.42}, "Ta": {"count": 10, "shortest_Å": 2.82}}, "charge_e": 0.8, "volume_Å³": 6.7, "moment_μB": 0.0}, "at_the_start": {"neighbours": {"C": {"count": 5, "shortest_Å": 2.28, "mean_Å": 2.46}, "Ta": {"count": 9, "shortest_Å": 2.92}}, "charge_e": 0.8, "volume_Å³": 7.0, "moment_μB": 0.0, "atoms_near": "C -1.05 2.01 0.23; C -0.81 -2.27 -0.33; C 1.13 0.59 -2.11; C 0.42 -0.75 2.37; C 2.04 1.15 1.08; Ta -0.95 -2.13 1.76; C -1.90 -0.29 -2.26; Ta -0.29 -1.81 -2.36; Ta 0.52 2.43 1.68; Ta 2.45 -0.86 1.59; C 0.59 1.86 -2.40; Ta 2.28 2.00 -0.87; Ta -2.59 1.44 -1.11; Ta -2.86 -1.39 -0.55; C -2.66 -0.98 1.56; Ta 1.28 -3.05 -0.09; Ta 2.76 -0.70 -1.99"}, "at_the_top": {"neighbours": {"C": {"count": 6, "shortest_Å": 2.4, "mean_Å": 2.55}, "Ta": {"count": 10, "shortest_Å": 2.81, "mean_Å": 3.36}}, "charge_e": 0.83, "volume_Å³": 7.5, "moment_μB": 0.0, "atoms_near": "C -0.45 1.97 -1.29; C 1.23 -2.05 0.58; C -2.17 -1.19 0.17; C -0.41 1.93 1.59; C 2.43 1.00 -0.19; C -0.47 0.07 2.76; Ta -0.75 -2.70 0.18; Ta 1.15 2.58 0.29; C -0.34 -2.35 -1.81; Ta 3.12 -0.93 0.20; Ta -1.80 2.79 0.15; Ta -2.34 -1.44 -1.96; Ta 1.29 -1.23 2.92; Ta -2.03 1.43 -2.53"}, "moving_most_across_the_top": "C, 2.5 Å from the guest", "at_the_end": {"neighbours": {"C": {"count": 6, "shortest_Å": 2.43, "mean_Å": 2.56}, "Ta": {"count": 9, "shortest_Å": 2.77, "mean_Å": 3.28}}, "charge_e": 0.83, "volume_Å³": 7.5, "moment_μB": 0.0}, "jump_Å": 1.68, "neighbours_left_behind": 6, "other_atoms_that_moved_over_1_Å": ["C 1.3"], "band": [[0.0, 0.0], [0.0, 0.2], [0.1, 0.25], [0.3, 0.22], [0.5, 0.13], [1.0, 0.08], [1.4, 0.25], [1.5], [1.7, 1.03]], "band's_warnings": ["neb_end_point"], "moved_with_spin": false, "rise_in_the_cell's_pressure_from_start_to_top_GPa": 0.83, "estimated_change_at_a_relaxed_volume_eV": {"barrier": 0.02}}, "notes_on_the_results": {"doubts": ["The end lies under 0.05 eV below the top, on the band or in the single points, so the guest may fall straight back.", "At the end, a host atom lies over 1 Å from its place in the hop of the host's own atom."]}}, {"hop": 3, "cell": 2, "between_sites_of": "Ta", "no_barrier": "The guest hardly rests at its start, as its path rises by under 0.05 eV, on the band or in the single points.", "no_binding": "The pair falls from its start with hardly any barrier, so that is no resting place.", "substitution_energy_eV": {"r²SCAN": 2.99, "PBEsol": 3.47, "RPBE": 3.07}, "barrier_of_the_host's_own_atom_eV": {"r²SCAN": 1.49, "PBEsol": 1.47, "RPBE": 1.4}, "vacancy's_formation_energy_with_no_guest_eV": {"PBEsol": 3.8, "RPBE": 3.34}, "in_r²SCAN": {"with_no_vacancy": {"distance_from_the_site_Å": 0.3, "neighbours": {"C": {"count": 6, "shortest_Å": 2.36, "mean_Å": 2.48}, "Ta": {"count": 10, "shortest_Å": 2.79, "mean_Å": 3.23}}, "charge_e": 0.81, "volume_Å³": 6.9, "moment_μB": 0.0}, "at_the_start": {"neighbours": {"C": {"count": 5, "shortest_Å": 2.23, "mean_Å": 2.58}, "Ta": {"count": 8, "shortest_Å": 2.9, "mean_Å": 3.43}}, "charge_e": 0.84, "volume_Å³": 8.1, "moment_μB": 0.0, "atoms_near": "C 0.81 -2.03 0.44; C -1.38 1.19 -1.77; C 0.70 1.03 2.31; C 1.97 1.30 -1.31; C -2.10 1.31 1.27; Ta 0.24 2.49 -1.47; C -1.99 -1.52 1.52; C -1.51 -2.28 -1.49; C 1.14 -0.07 2.99; Ta -1.43 0.13 2.94; Ta -2.69 -0.57 -1.84; Ta -0.49 2.85 1.92; Ta 0.19 -3.43 -0.74; Ta -0.11 -2.79 2.21"}}}, {"hop": 4, "cell": 3, "between_sites_of": "Ta", "barrier_eV": {"r²SCAN": 0.32, "PBEsol": 0.23, "RPBE": 0.29}, "end_over_start_eV": {"r²SCAN": -0.23, "PBEsol": -0.21, "RPBE": -0.15}, "substitution_energy_eV": {"r²SCAN": 2.21, "PBEsol": 2.69, "RPBE": 2.34}, "binding_to_the_vacancy_eV": {"r²SCAN": 0.51, "PBEsol": 0.63, "RPBE": 0.58}, "activation_over_the_host's_own_atom_eV": {"r²SCAN": -1.96, "PBEsol": -2.35, "RPBE": -2.0}, "barrier_of_the_host's_own_atom_eV": {"r²SCAN": 1.77, "PBEsol": 1.96, "RPBE": 1.72}, "vacancy's_formation_energy_with_no_guest_eV": {"r²SCAN": 3.44, "PBEsol": 4.07, "RPBE": 3.24}, "log10_of_the_hop's_rate_per_s": {"100 °C": {"r²SCAN": 8.6, "PBEsol": 9.7, "RPBE": 8.9, "spread": 1.1}, "400 °C": {"r²SCAN": 10.8, "PBEsol": 11.4, "RPBE": 11.0, "spread": 0.6}}, "in_r²SCAN": {"with_no_vacancy": {"distance_from_the_site_Å": 0.2, "neighbours": {"C": {"count": 4, "shortest_Å": 2.38, "mean_Å": 2.47}, "Ta": {"count": 13, "shortest_Å": 3.07, "mean_Å": 3.32}}, "charge_e": 0.8, "volume_Å³": 7.4, "moment_μB": 0.0}, "at_the_start": {"neighbours": {"C": {"count": 4, "shortest_Å": 2.47, "mean_Å": 2.59}, "Ta": {"count": 12, "shortest_Å": 3.16, "mean_Å": 3.38}}, "charge_e": 0.81, "volume_Å³": 8.0, "moment_μB": 0.0}, "at_the_top": {"neighbours": {"C": {"count": 3, "shortest_Å": 2.35, "mean_Å": 2.49}, "Ta": {"count": 8, "shortest_Å": 3.0, "mean_Å": 3.32}}, "charge_e": 0.81, "volume_Å³": 8.7, "moment_μB": 0.0}, "moving_most_across_the_top": "the guest", "at_the_end": {"neighbours": {"C": {"count": 6, "shortest_Å": 2.35, "mean_Å": 2.55}, "Ta": {"count": 12, "shortest_Å": 3.04, "mean_Å": 3.38}}, "charge_e": 0.83, "volume_Å³": 7.5, "moment_μB": 0.0}, "jump_Å": 2.56, "neighbours_left_behind": 9, "other_atoms_that_moved_over_1_Å": [], "band": [[0.0, 0.0], [0.5, 0.17], [0.8, 0.28], [1.2, 0.33], [1.6, 0.26], [2.0, 0.07], [2.4, -0.12], [2.6, -0.18]], "moved_with_spin": false, "rise_in_the_cell's_pressure_from_start_to_top_GPa": 0.02, "estimated_change_at_a_relaxed_volume_eV": {"barrier": 0.0}}}], "run_times": ["r²SCAN relaxations and elastic bands in our DFT code, for a hop into a vacancy, 4 runs (111 atoms): 25 to 54 s each on one H200.", "searches for lower electronic states, and single points in r²SCAN, PBEsol and RPBE, in our DFT code, 6 runs (111 to 112 atoms): 33 to 118 s each on one H200.", "a search for paths on the learned potential PET-MAD-S 1.6, 4 runs (111 atoms): 68 to 634 s each on 4 vCPUs (AMD EPYC).", "r²SCAN relaxations and elastic bands in our DFT code, for a hop into a vacancy, 4 runs (111 atoms): 17 to 65 s each on one H100.", "searches for lower electronic states, and single points in r²SCAN, PBEsol and RPBE, in our DFT code, 9 runs (111 to 112 atoms): 33 to 103 s each on one H100.", "r²SCAN relaxations in our DFT code, of a guest on the host's site, 4 runs (112 atoms): 140 to 774 s each on 8 vCPUs (AMD EPYC, Intel Xeon).", "r²SCAN relaxation of an element's crystal in our DFT code, 2 runs (1 atoms): 8 to 11 s each on 8 vCPUs (AMD EPYC).", "PBEsol relaxation of an element's crystal in our DFT code, 2 runs (1 atoms): 6 to 8 s each on 8 vCPUs (AMD EPYC).", "RPBE relaxation of an element's crystal in our DFT code, 2 runs (1 atoms): 7 to 9 s each on 8 vCPUs (AMD EPYC)."]}